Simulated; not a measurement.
{"formula": "PbPdTeO6", "space_group": "P-31c", "property": "effective masses", "method": {"name": "r²SCAN without spin–orbit coupling or phonons, as the bare bands' conductivity masses, averaged over each edge's carriers at 300 K", "program": "The DFT code and BoltzTraP2 26.3.1", "known_error": "In our tests against HSE06 with spin–orbit coupling, r²SCAN's mean masses were 8% off for the electrons of 12 semiconductors and 13% off for the holes of nine, which were mostly too light."}, "notes": ["A carrier's mass is the harmonic mean over directions.", "The distance to the next band is the least at one k-point, among the states within 0.1 eV of the edge.", "Spin–orbit coupling on its heavy atoms can change the masses markedly.", "Coordinates of k are in the reciprocal axes of the conventional cell.", "The remaining notes are on the crystal's structure and ground state.", "In our tests on compounds of Rh, Ir, Pd, Pt or Au with oxygen or a halogen, the gap in r²SCAN was typically 30 to 50% narrower than HSE06's, which may itself be too wide."], "values": {"electron_mass_mₑ": 2.2, "electron_masses_by_direction_mₑ": {"in the ab plane": 1.9, "along c": 3.2}, "electron_density_of_states_mass_mₑ": 6.4, "effective_density_of_conduction_states_at_300_K_per_cm3": 4e+20, "conduction_bottom_at": "near k = (0.28, 0.28, 0.3)", "distance_to_the_next_conduction_band_eV": 0.01, "hole_mass_mₑ": 1.0, "hole_masses_by_direction_mₑ": {"in the ab plane": 1.3, "along c": 0.79}, "hole_density_of_states_mass_mₑ": 1.1, "effective_density_of_valence_states_at_300_K_per_cm3": 2.7e+19, "valence_top_at": "Γ", "distance_to_the_next_valence_band_eV": 0.18}, "structure": {"cell": {"a": 5.213, "c": 10.856}, "sites": [["Pb", "2b", 0, 0, 0], ["Pd", "2c", "1/3", "2/3", 0.25], ["Te", "2d", "2/3", "1/3", 0.25], ["O", "12i", 0.0087, 0.3758, 0.6499]], "relaxed_in": "r²SCAN", "starting_structure": "a calculated one from the Alexandria database"}, "ground_state": {"method": "r²SCAN", "program": "dft", "energy_above_hull_meV_per_atom": 0, "magnetic_order": "none"}, "run_times": {"this_property": ["r²SCAN single point with band energies, 2 runs (18 atoms, 48 k-points): 9 s (bands at 1 k-point) and 18 s (bands at 35 k-points) on 4 vCPUs (Intel Xeon).", "r²SCAN single point with band energies, 4 runs (18 atoms, 48 k-points): from 10 s (bands at 213 k-points) to 36 s (bands at 320 k-points) on 16 vCPUs, summing to 97 s.", "BoltzTraP2, band interpolation and Boltzmann transport (18 atoms, 7 bands, 458 irreducible k-points): 7 s on 4 vCPUs (Intel Xeon).", "Together these used 28 vCPU-minutes."]}}